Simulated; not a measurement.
{"material": "amorphous Mg₀.₆La₀.₄O₁.₂ on monolayer MoS₂", "family": "amorphous insulators on monolayer channels", "design": {"channel": "MoS2", "host": "Mg", "guest": "La", "share": 0.4, "nitrogen": 0}, "what": "one periodic stack of amorphous Mg₀.₆La₀.₄O₁.₂ and monolayer MoS₂, with two interfaces", "formula": "La22Mg33Mo12H8O70S24", "method": "A stack is periodic, with one perfect trigonal prismatic sheet of 12 formula units between the two faces of a film of the insulator. The film was melted and quenched alone by the learned potential PET-MAD, with every mass set to 25 u, and four hydrogens on each face, which extra anions balance (two H₂O in an oxide). Restraints kept it within 21 Å, the anions apart, and each hydrogen on an anion near its face. That potential, with D3's dispersion, laid the sheet on the film and set the stack's height. Then r²SCAN+rVV10 relaxed its atoms for up to about eight steps at Γ, and r²SCAN at one other k-point lined up the sheet and the film's middle by the potentials at their atoms. The insulator's edges are medians over 6 cells of the glass alone, which PET-MAD quenched and r²SCAN relaxed. They are from PBE0 with 1/ε∞ of exact exchange, in one snapshot of PET-MAD's zero-point and 300 K vibrations. The sheet is cut from the 2H crystal, as r²SCAN+rVV10 relaxes that. Its edges are the free sheet's in HSE06, each moved as spin–orbit coupling moves r²SCAN's. The code is our DFT code, but for the crystal, the spin–orbit shifts and the glass's ε∞, which are VASP's.", "check_against_measurements": {"summary": "This method failed its check, against 20 barriers for holes by photoemission on MoS₂ and WS₂ of one or more layers. A change of insulator was 1.31 eV off (root mean square), where 0.5 was allowed and predicting no change gives 1.28. The values were 1.0 eV off, and the worst, one each of TiO₂ and ZnO, 2.5 eV. Three changes of channel on silica were 0.95 eV off, against 0.57. Six conduction edges by internal photoemission were from 0.4 eV too low to 1.4 eV too high. These figures are from before hydrogen was tethered to the anions in the melt. The channel's gap, which the barrier for electrons subtracts, is unchecked, as are the density, the permittivity and the bonds.", "properties": {}}, "caveats": ["The barriers rest on the dipoles of the film's faces, which the potential and the assumed amount of hydrogen set, and the standard errors leave that out. The potential feels no long-range field, and nothing keeps a film unpolarised. So a stack's barriers are for the film's middle, between faces whose own can differ by 2 eV. An insulator that is grown on a sheet may meet it quite differently, and its screening of the sheet's gap isn't included.", "A stack has a gap if r²SCAN gives it over 0.3 eV at its one k-point. The others are averaged in, and the mean is unsound if they are the majority.", "By our own rule, a cell is partly crystallised if its cations' strongest Bragg peak is over half a perfect crystal's. Glassy ones have 0.15 to 0.4 of it, and some lie between.", "The hybrid's gaps of these glasses can miss those of real films by about 2 eV either way. Silica's is 9.9 eV against a measured 8.9 (Afanas'ev and Stesmans, 2000).", "The quick quench leaves defects in some films, such as molecules of water, or silicon with under four anions."], "this_stack": {"electron_barrier_ev": 3.324, "hole_barrier_ev": -0.019, "r2scan_gap_at_one_k_point_ev": 0.775}, "mean_of_all_stacks": {"electron_barrier_ev": 3.399, "hole_barrier_ev": -0.094, "percent_with_a_gap": 87.5}, "partly_crystallised": false, "strongest_bragg_peak_of_the_cations": 0.229, "closest_pair_across_without_hydrogen": {"atoms": "S–O", "angstrom": 2.96}, "hydrogens_on_no_anion": 0, "oxygens_with_two_or_more_hydrogens": 0, "quench_ps": 15.9, "structure_from_learned_potential": {"lattice_angstrom": [[11.0, 0.0, 0.0], [-5.5, 9.526, 0.0], [0.0, 0.0, 25.482]], "sites_fractional": [["Mo", 0.1402, 0.6614, 0.067], ["S", 0.8077, 0.3285, 0.0058], ["S", 0.8067, 0.3267, 0.1283], ["Mo", 0.3072, 0.9933, 0.0666], ["S", 0.9731, 0.6607, 0.0063], ["S", 0.9743, 0.6612, 0.1286], ["Mo", 0.1404, 0.1605, 0.0667], ["S", 0.8072, 0.8266, 0.0057], ["S", 0.8054, 0.8268, 0.1279], ["Mo", 0.307, 0.494, 0.0667], ["S", 0.9723, 0.1597, 0.0063], ["S", 0.9739, 0.1614, 0.1274], ["Mo", 0.4711, 0.8261, 0.0654], ["S", 0.14, 0.4945, 0.006], ["S", 0.1408, 0.4949, 0.1282], ["Mo", 0.4745, 0.3292, 0.0669], ["S", 0.1392, 0.9934, 0.006], ["S", 0.1405, 0.994, 0.1277], ["Mo", 0.6405, 0.6604, 0.0664], ["S", 0.307, 0.3267, 0.0057], ["S", 0.3066, 0.3269, 0.1279], ["Mo", 0.8053, 0.9926, 0.0667], ["S", 0.4737, 0.6597, 0.0049], ["S", 0.4745, 0.6632, 0.1268], ["Mo", 0.6412, 0.1623, 0.0666], ["S", 0.3051, 0.8263, 0.0048], ["S", 0.3077, 0.8275, 0.1275], ["Mo", 0.8072, 0.494, 0.0674], ["S", 0.4755, 0.1636, 0.0069], ["S", 0.4739, 0.1618, 0.127], ["Mo", 0.9725, 0.8259, 0.0673], ["S", 0.6413, 0.4941, 0.0058], ["S", 0.6402, 0.4947, 0.1278], ["Mo", 0.9731, 0.3279, 0.0671], ["S", 0.6395, 0.9945, 0.0058], ["S", 0.6348, 0.992, 0.1259], ["O", 0.3833, 0.8173, 0.8292], ["O", 0.2076, 0.5993, 0.6419], ["O", 0.2275, 0.513, 0.8237], ["O", 0.4847, 0.0094, 0.35], ["O", 0.1285, 0.9171, 0.4023], ["Mg", 0.6276, 0.1668, 0.3077], ["Mg", 0.3292, 0.3968, 0.4079], ["Mg", 0.8974, 0.4605, 0.3211], ["La", 0.2166, 0.4527, 0.2911], ["Mg", 0.1011, 0.6298, 0.7012], ["Mg", 0.1243, 0.7675, 0.3565], ["O", 0.7496, 0.3749, 0.5009], ["Mg", 0.0491, 0.1362, 0.5897], ["La", 0.5197, 0.3401, 0.8262], ["O", 0.6836, 0.0533, 0.5353], ["O", 0.7488, 0.5054, 0.7796], ["Mg", 0.0513, 0.402, 0.6417], ["O", 0.6099, 0.8702, 0.6341], ["O", 0.9922, 0.4001, 0.2761], ["O", 0.8998, 0.0763, 0.64], ["O", 0.1077, 0.6082, 0.5066], ["Mg", 0.3756, 0.9103, 0.2832], ["O", 0.8175, 0.7117, 0.43], ["La", 0.9705, 0.8431, 0.4972], ["Mg", 0.1872, 0.6804, 0.8356], ["Mg", 0.655, 0.5421, 0.7234], ["Mg", 0.1876, 0.9731, 0.6731], ["Mg", 0.9137, 0.1961, 0.2644], ["La", 0.4678, 0.6589, 0.811], ["Mg", 0.616, 0.1767, 0.5152], ["O", 0.6787, 0.818, 0.3436], ["O", 0.5835, 0.4278, 0.6603], ["O", 0.414, 0.5486, 0.3508], ["Mg", 0.1896, 0.1185, 0.7622], ["O", 0.746, 0.7427, 0.7142], ["La", 0.1334, 0.7376, 0.5883], ["La", 0.3575, 0.1167, 0.3943], ["Mg", 0.7234, 0.1695, 0.7628], ["O", 0.0597, 0.3474, 0.4921], ["La", 0.1971, 0.0925, 0.254], ["O", 0.7158, 0.815, 0.5146], ["O", 0.3324, 0.1687, 0.6984], ["Mg", 0.0826, 0.3902, 0.7723], ["O", 0.9693, 0.9286, 0.2796], ["O", 0.5425, 0.2079, 0.585], ["O", 0.1002, 0.7838, 0.8714], ["O", 0.5677, 0.1272, 0.8096], ["O", 0.7697, 0.0306, 0.2276], ["O", 0.0025, 0.0671, 0.5171], ["La", 0.731, 0.1393, 0.6242], ["O", 0.2115, 0.9504, 0.7787], ["Mg", 0.1966, 0.0013, 0.8542], ["O", 0.8701, 0.067, 0.4205], ["O", 0.3438, 0.2375, 0.3196], ["Mg", 0.9422, 0.4154, 0.5214], ["Mg", 0.5917, 0.8523, 0.5587], ["O", 0.1327, 0.2613, 0.7399], ["La", 0.4069, 0.951, 0.7494], ["O", 0.9352, 0.4216, 0.3958], ["O", 0.4639, 0.4873, 0.8668], ["La", 0.6675, 0.4645, 0.5739], ["O", 0.1696, 0.3264, 0.6134], ["O", 0.6905, 0.3568, 0.3303], ["O", 0.8978, 0.3659, 0.5951], ["O", 0.1998, 0.9021, 0.5202], ["Mg", 0.1294, 0.4962, 0.4295], ["O", 0.2797, 0.2094, 0.829], ["La", 0.2713, 0.4941, 0.5418], ["O", 0.4489, 0.0949, 0.474], ["O", 0.5266, 0.841, 0.4241], ["Mg", 0.6619, 0.983, 0.3752], ["O", 0.8892, 0.6916, 0.5682], ["O", 0.0672, 0.6372, 0.7756], ["Mg", 0.4993, 0.9913, 0.8671], ["O", 0.1071, 0.2309, 0.257], ["Mg", 0.8099, 0.0183, 0.4941], ["O", 0.1218, 0.0053, 0.6043], ["La", 0.8826, 0.8365, 0.6393], ["Mg", 0.0763, 0.2021, 0.4558], ["O", 0.7558, 0.6444, 0.2473], ["O", 0.4865, 0.097, 0.2491], ["O", 0.4536, 0.7598, 0.7258], ["O", 0.3385, 0.5485, 0.4566], ["O", 0.442, 0.5168, 0.2405], ["O", 0.3129, 0.8916, 0.6599], ["O", 0.0201, 0.7415, 0.6727], ["O", 0.4511, 0.4237, 0.5505], ["O", 0.5374, 0.4332, 0.4077], ["O", 0.6163, 0.1514, 0.699], ["La", 0.8841, 0.0868, 0.844], ["O", 0.1316, 0.331, 0.3845], ["La", 0.5841, 0.6718, 0.4422], ["La", 0.5488, 0.4521, 0.3123], ["O", 0.417, 0.7596, 0.2824], ["O", 0.9858, 0.4198, 0.7104], ["Mg", 0.9574, 0.1036, 0.7128], ["O", 0.4725, 0.4778, 0.7567], ["O", 0.0761, 0.262, 0.8945], ["O", 0.3885, 0.7523, 0.5544], ["O", 0.2271, 0.6863, 0.389], ["Mg", 0.6532, 0.8558, 0.7083], ["O", 0.0005, 0.9746, 0.831], ["O", 0.1803, 0.8638, 0.2849], ["Mg", 0.4113, 0.7284, 0.3597], ["O", 0.3772, 0.0608, 0.8942], ["Mg", 0.965, 0.7509, 0.2679], ["La", 0.337, 0.3788, 0.6834], ["La", 0.628, 0.7919, 0.2558], ["Mg", 0.4003, 0.7722, 0.6479], ["O", 0.7779, 0.0248, 0.7525], ["Mg", 0.2591, 0.3639, 0.8604], ["Mg", 0.9276, 0.2457, 0.3791], ["O", 0.8917, 0.2936, 0.8047], ["O", 0.7853, 0.1385, 0.3267], ["La", 0.9619, 0.7859, 0.7751], ["La", 0.3277, 0.8176, 0.4711], ["La", 0.769, 0.4781, 0.4189], ["O", 0.2629, 0.2188, 0.4536], ["Mg", 0.5101, 0.2215, 0.6629], ["O", 0.6515, 0.9437, 0.8828], ["Mg", 0.8915, 0.4577, 0.7719], ["La", 0.3186, 0.1506, 0.5354], ["O", 0.9288, 0.6507, 0.3345], ["La", 0.9154, 0.8992, 0.3648], ["O", 0.031, 0.9765, 0.7134], ["H", 0.4327, 0.4851, 0.2047], ["H", 0.7287, 0.6006, 0.2132], ["H", 0.7984, 0.03, 0.1921], ["H", 0.5121, 0.1121, 0.2127], ["H", 0.0555, 0.7578, 0.9052], ["H", 0.0542, 0.322, 0.915], ["H", 0.6458, 0.9042, 0.917], ["H", 0.3658, 0.0646, 0.9314]]}, "structure_after_r2scan": {"lattice_angstrom": [[11.0, 0.0, 0.0], [-5.5, 9.526, 0.0], [0.0, 0.0, 25.482]], "sites_fractional": [["Mo", 0.1104, 0.6885, 0.0632], ["S", 0.7763, 0.3554, 0.0017], ["S", 0.7776, 0.3564, 0.1246], ["Mo", 0.2777, 0.0232, 0.0632], ["S", 0.9441, 0.6884, 0.0014], ["S", 0.9445, 0.6895, 0.1243], ["Mo", 0.11, 0.1897, 0.0623], ["S", 0.7775, 0.8559, 0.0013], ["S", 0.7768, 0.8537, 0.123], ["Mo", 0.2769, 0.5224, 0.0625], ["S", 0.9419, 0.1883, 0.0014], ["S", 0.9443, 0.1898, 0.1238], ["Mo", 0.4437, 0.856, 0.0632], ["S", 0.11, 0.5221, 0.0013], ["S", 0.1106, 0.5218, 0.1244], ["Mo", 0.4435, 0.3566, 0.0631], ["S", 0.1116, 0.0229, 0.0011], ["S", 0.1101, 0.023, 0.1239], ["Mo", 0.6099, 0.6882, 0.0621], ["S", 0.2775, 0.3562, 0.0011], ["S", 0.2755, 0.3555, 0.1239], ["Mo", 0.7768, 0.0227, 0.063], ["S", 0.4436, 0.6896, 0.0011], ["S", 0.4442, 0.689, 0.124], ["Mo", 0.6098, 0.1899, 0.0636], ["S", 0.2766, 0.8545, 0.0026], ["S", 0.2771, 0.8559, 0.1248], ["Mo", 0.7772, 0.5226, 0.0629], ["S", 0.4446, 0.1914, 0.0023], ["S", 0.4429, 0.1901, 0.125], ["Mo", 0.9445, 0.8553, 0.0624], ["S", 0.6102, 0.5216, 0.0009], ["S", 0.6108, 0.5228, 0.1237], ["Mo", 0.9436, 0.3555, 0.0629], ["S", 0.6093, 0.0239, 0.0021], ["S", 0.6106, 0.0227, 0.1243], ["O", 0.3974, 0.8141, 0.8325], ["O", 0.2199, 0.5909, 0.6415], ["O", 0.2396, 0.5085, 0.8281], ["O", 0.4885, 0.001, 0.3523], ["O", 0.1364, 0.9155, 0.3989], ["Mg", 0.6322, 0.1532, 0.3084], ["Mg", 0.3348, 0.39, 0.4073], ["Mg", 0.9006, 0.4495, 0.3206], ["La", 0.2201, 0.442, 0.2889], ["Mg", 0.1203, 0.6297, 0.7027], ["Mg", 0.1273, 0.7589, 0.3563], ["O", 0.7551, 0.3706, 0.5025], ["Mg", 0.0633, 0.1334, 0.5917], ["La", 0.5381, 0.3386, 0.8282], ["O", 0.6963, 0.0562, 0.5387], ["O", 0.7578, 0.4963, 0.78], ["Mg", 0.0649, 0.3937, 0.6426], ["O", 0.6228, 0.8682, 0.6372], ["O", 0.9915, 0.3871, 0.2739], ["O", 0.9183, 0.0872, 0.6428], ["O", 0.1158, 0.5996, 0.5091], ["Mg", 0.3777, 0.895, 0.2869], ["O", 0.8163, 0.6966, 0.434], ["La", 0.9702, 0.8364, 0.5002], ["Mg", 0.2, 0.6767, 0.8383], ["Mg", 0.663, 0.5377, 0.7247], ["Mg", 0.1957, 0.9669, 0.6754], ["Mg", 0.9153, 0.1822, 0.2626], ["La", 0.4789, 0.6545, 0.8145], ["Mg", 0.6199, 0.1722, 0.5177], ["O", 0.6779, 0.8035, 0.342], ["O", 0.5811, 0.4283, 0.6605], ["O", 0.411, 0.527, 0.3471], ["Mg", 0.2052, 0.115, 0.7644], ["O", 0.7558, 0.7395, 0.7184], ["La", 0.1369, 0.7269, 0.5899], ["La", 0.3701, 0.1176, 0.3951], ["Mg", 0.7316, 0.1683, 0.7663], ["O", 0.06, 0.3364, 0.4904], ["La", 0.1968, 0.0767, 0.2553], ["O", 0.7397, 0.8248, 0.5207], ["O", 0.339, 0.1652, 0.7002], ["Mg", 0.0954, 0.3894, 0.776], ["O", 0.9692, 0.9198, 0.2811], ["O", 0.5418, 0.2078, 0.5857], ["O", 0.1229, 0.7787, 0.8799], ["O", 0.5778, 0.1296, 0.8141], ["O", 0.7784, 0.0179, 0.2201], ["O", 0.0212, 0.0673, 0.5185], ["La", 0.7427, 0.1395, 0.6272], ["O", 0.2227, 0.9445, 0.7803], ["Mg", 0.2084, 0.9922, 0.8562], ["O", 0.8732, 0.0546, 0.4218], ["O", 0.3561, 0.2258, 0.314], ["Mg", 0.9473, 0.4069, 0.5221], ["Mg", 0.6039, 0.8534, 0.5614], ["O", 0.142, 0.2548, 0.7473], ["La", 0.418, 0.9458, 0.7512], ["O", 0.937, 0.4078, 0.3943], ["O", 0.477, 0.4843, 0.8735], ["La", 0.6747, 0.4681, 0.5738], ["O", 0.195, 0.3239, 0.6128], ["O", 0.6932, 0.344, 0.3288], ["O", 0.913, 0.3617, 0.5963], ["O", 0.2018, 0.8907, 0.5208], ["Mg", 0.1309, 0.4842, 0.4285], ["O", 0.2954, 0.2006, 0.8329], ["La", 0.2769, 0.4948, 0.5416], ["O", 0.4533, 0.0824, 0.4753], ["O", 0.534, 0.8239, 0.4272], ["Mg", 0.6641, 0.967, 0.3777], ["O", 0.8966, 0.6849, 0.5717], ["O", 0.0805, 0.6321, 0.7778], ["Mg", 0.5149, 0.9888, 0.8691], ["O", 0.1098, 0.2203, 0.2481], ["Mg", 0.8266, 0.0254, 0.4976], ["O", 0.126, 0.9936, 0.6064], ["La", 0.8891, 0.8334, 0.6414], ["Mg", 0.0872, 0.1961, 0.4553], ["O", 0.7624, 0.6414, 0.2436], ["O", 0.5061, 0.0676, 0.2461], ["O", 0.4609, 0.7507, 0.7285], ["O", 0.3354, 0.5401, 0.4535], ["O", 0.4478, 0.5122, 0.2361], ["O", 0.3151, 0.8765, 0.6647], ["O", 0.0254, 0.7343, 0.6773], ["O", 0.5042, 0.4984, 0.5369], ["O", 0.5374, 0.4142, 0.4056], ["O", 0.6246, 0.1541, 0.702], ["La", 0.8995, 0.0812, 0.8441], ["O", 0.1345, 0.3141, 0.3825], ["La", 0.5853, 0.6522, 0.4586], ["La", 0.5579, 0.4487, 0.3122], ["O", 0.4138, 0.7412, 0.285], ["O", 0.005, 0.4168, 0.7118], ["Mg", 0.9688, 0.1035, 0.716], ["O", 0.4846, 0.4719, 0.7627], ["O", 0.0879, 0.2638, 0.8962], ["O", 0.4009, 0.7505, 0.554], ["O", 0.2291, 0.6755, 0.388], ["Mg", 0.6615, 0.8507, 0.7118], ["O", 0.0072, 0.9587, 0.8373], ["O", 0.1809, 0.8481, 0.2822], ["Mg", 0.416, 0.7047, 0.3641], ["O", 0.3837, 0.0405, 0.9009], ["Mg", 0.9641, 0.7416, 0.2692], ["La", 0.3433, 0.3785, 0.6886], ["La", 0.626, 0.7825, 0.2576], ["Mg", 0.4108, 0.7648, 0.6494], ["O", 0.7859, 0.0226, 0.755], ["Mg", 0.2736, 0.3562, 0.8618], ["Mg", 0.9302, 0.2311, 0.379], ["O", 0.9033, 0.2926, 0.8076], ["O", 0.7882, 0.1205, 0.3257], ["La", 0.9729, 0.7804, 0.7738], ["La", 0.3329, 0.8084, 0.47], ["La", 0.7708, 0.4651, 0.419], ["O", 0.2754, 0.2169, 0.4559], ["Mg", 0.5167, 0.2227, 0.6642], ["O", 0.6695, 0.9458, 0.886], ["Mg", 0.9044, 0.4543, 0.771], ["La", 0.3141, 0.1271, 0.5354], ["O", 0.9285, 0.6399, 0.3351], ["La", 0.9129, 0.8836, 0.368], ["O", 0.0399, 0.9744, 0.7162], ["H", 0.4365, 0.4713, 0.2017], ["H", 0.7273, 0.5852, 0.2123], ["H", 0.8434, 0.003, 0.1997], ["H", 0.5441, 0.0712, 0.2118], ["H", 0.0326, 0.7351, 0.8967], ["H", 0.0655, 0.3378, 0.8986], ["H", 0.6613, 0.8908, 0.9166], ["H", 0.3388, 0.9847, 0.9317]]}, "definitions": "The barrier for holes is the channel's valence edge less the insulator's, and that for electrons is the insulator's conduction edge less the channel's. By our own rule, the glass's valence edge passes over one filled level for every 20 anions, which in oxides usually puts it 0.2 to 0.7 eV under the highest, and with nitrogen can put it further. Its conduction edge passes over up to as many empty levels that are spread over fewer than ten atoms.", "run_times": ["r²SCAN and HSE06 on the channel in our DFT code, 2 runs (3 to 12 atoms): 8 to 30 s each on 16 vCPUs (AMD EPYC, Intel Xeon).", "melt, quench and vibrations of the glass with PET-MAD, 6 runs (110 atoms): 2,169 to 2,348 s each on 4 vCPUs (AMD EPYC).", "r²SCAN relaxation of the glass in our DFT code, 6 runs (110 atoms): 108 to 551 s each on 16 vCPUs (AMD EPYC).", "levels of the glass in our DFT code, once with HSE06 and twice with dielectric-dependent PBE0, 6 runs (110 atoms): 311 to 497 s each on 16 vCPUs (AMD EPYC).", "melt and quench of the film with PET-MAD, 16 runs (133 atoms): 768 to 2,721 s each on 4 vCPUs (AMD EPYC, Intel Xeon).", "relaxation of the sheet on the film with PET-MAD and D3, 16 runs (169 atoms): 259 to 857 s each on 4 vCPUs (AMD EPYC, Intel Xeon).", "r²SCAN+rVV10 relaxation of the stack in our DFT code, 16 runs (169 atoms): 80 to 221 s each on 16 vCPUs (AMD EPYC, Intel Xeon)."]}